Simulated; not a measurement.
{"formula": "CaCO3", "space_group": "R-3c", "property": "the elastic constants, and the bulk, shear and Young's moduli, in HSE06+D3", "method": {"name": "small strains in HSE06, starting from the crystal as relaxed in HSE06+D3", "program": "dft", "run_in": "HSE06+D3", "as_run": ["The DFT code strained the relaxed crystal in HSE06+D3. Its stresses are corrected for a coarse k-mesh by runs of r²SCAN+rVV10."], "by_quantity": ["bulk modulus: HSE06+D3, Hill's mean"], "in_general": "The crystal is relaxed in HSE06, with D3 dispersion if its ground state is in HSE06+D3 or has layers, chains or molecules, and strained slightly along each independent direction, in its magnetic order. Each cell's atoms are relaxed on a coarse k-mesh, and r²SCAN's change of stress on a fine one corrects for that, except in magnetic, correlated or nearly gapless insulators. The moduli are Hill's means at 0 K. The DFT code relaxes the crystal and each strained cell's atoms, and gives the stresses. Our own scripts combine them and fit the constants."}, "notes": ["The DFT code strained the relaxed crystal in HSE06+D3. Its stresses are corrected for a coarse k-mesh by runs of r²SCAN+rVV10."], "values": {"bulk_modulus_in_HSE06+D3_in_GPa": 85, "shear_modulus_in_HSE06+D3_in_GPa": 35, "Young's_modulus_in_HSE06+D3_in_GPa": 92}, "structure": {"cell": {"a": 4.981, "c": 16.863}, "sites": [["Ca", "6b", 0, 0, 0], ["C", "6a", 0, 0, 0.25], ["O", "18e", 0.2567, 0, 0.25]], "relaxed_in": "HSE06+D3", "starting_structure": "a measured one from the Crystallography Open Database"}, "notes_on_the_results": {"notes": ["Elastic constants in GPa (atoms relaxed under strains of about 1%, x along a and y in the plane of a and b): C₁₁ = 165, C₁₂ = 66.6, C₁₃ = 61.4, C₃₃ = 91.1, C₄₄ = 37.4, C₁₄ = 22.0.", "A polycrystal, by Hill's mean: bulk modulus 84.7 GPa, shear modulus 35.0 GPa, Young's modulus 92.3 GPa, Poisson's ratio 0.32.", "Held at the hybrid's lattice and not its own, and with its atoms relaxed, r²SCAN+rVV10 gives a bulk modulus of 87.8 GPa and a shear modulus of 33.4 GPa."]}, "run_times": {"this_calculation": ["r²SCAN+rVV10 relaxation in a fixed cell for the elastic constants, 5 runs (10 atoms, 196 k-points): from 9 s (4 steps) to 35 s (6 steps) on 16 vCPUs (AMD EPYC), summing to 83 s.", "HSE06+D3 relaxation in a fixed cell for the elastic constants, 4 runs (10 atoms, 25 k-points): from 14 s to 1.7 min (both of those: 2 steps) on 16 vCPUs, summing to 3.5 min.", "r²SCAN+rVV10 single point for the elastic constants, 8 runs (10 atoms): from 5 s (25 k-points) to 9 s (196 k-points) on 4 vCPUs (AMD EPYC), summing to 54 s.", "Together these used 83 vCPU-minutes."]}}